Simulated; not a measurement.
{"step": "Ru(acac)2(CO)2* + H* → Ru(acac)(CO)2* + Hacac*", "covered_by": "H*, 15 in the cell, or 8.9 a nm²", "abbreviations": {"Hacac": "acetylacetone (enol), C5H8O2", "acac": "acetylacetonate, C5H7O2"}, "face": "Ru(10-15)", "about": "Part of a network of reactions for the thermal atomic layer deposition of Ru on itself. The slab was cut from the crystal at rev-vdW-DF2's lattice (a = 2.711, c = 4.276 Å), and is 7.2 Å thick, with its lowest 50% of atoms held. It has narrow (0001) terraces, between steps of both close-packed sorts. In rev-vdW-DF2's tests of this slab with Cl, CO and an adatom, a finer k-mesh than the energies' moved an energy of adsorption by up to 0.01 eV (0.6%), a wider cell (where the site was the same) by 0.01 eV (0.6%), and more held layers by 0.13 eV (7.0%), where the percentages are of those energies' mean size.", "method": "Plane-wave PAW DFT in our DFT code. rev-vdW-DF2 made the structures and vibrations, from starts that learned potentials proposed, and r²SCAN+rVV10, optB88-vdW and RPBE are single points on those structures. optB88-vdW is close kin to rev-vdW-DF2, so their agreement shows little. RPBE has no dispersion, so it binds large fragments too weakly, to the slab and to each other. A star marks what is adsorbed. Energies are electronic, with no zero-point energy unless they say so. PET-MAD ran with D3 dispersion. The slab is Ru100, with its lowest 50 atoms held, in a cell of 1.69 nm² by 27.5 Å, with a dipole correction. Its k-mesh is 2×2 shifted for structures and 2×2 shifted for energies, which are extrapolated from a Gaussian smearing of 0.2 eV. Each energy had a search for lower electronic states. rev-vdW-DF2's also tested for a magnet, and the other methods have spin only where it found one. In a bond or a structure the slab's atoms are marked (s) and the layer's (l), and z is from the slab's highest atom under the layer alone. Atoms count as bonded within 1.22 times the sum of their covalent radii plus 0.1 Å, and hollows of different stacking aren't told apart. Wavenumbers are with the slab held still, so by the reduced mass the stretch of a bond to one of its atoms is too low, by up to about half where that atom is much the lighter. The layer is held still too, so the stretch of a heavy atom's bond to one of its light atoms can be several times too low. The layer's copies are spectators, and whatever the equation names is added to them. Every structure has that same count, which stay whole on the slab but are arranged anew, and its energy is taken against the layer alone, as its own search arranged it, which needn't be the lowest way. What is added can squeeze the spectators into the rest of a small cell, which can cost more than on a wide face at this coverage. Only a metal atom that is added, bare or in a complex, may bond to spectators, and not if one of its ligands is their like. Any other bond to one counts as another species, and so as another step. Whether such a layer would form, or last at a process's temperature, isn't tested here. Each reactant and product is at its lowest found, in a cell of its own with the whole layer. But Ru(acac)2(CO)2* was sought by landing the free molecule, so a lower form may lie behind a barrier. A path may pass through such a form, and the values still count from the given one.", "the_layer_alone_in_rev-vdW-DF2": {"copies_by_their_bonds": {"H to 2 Ru": 10, "H to 3 Ru": 5}}, "search": "The learned potential PET-MAD began 64 scans, tried tops in 32 further arrangements of the spectators, and refined the lowest. DFT tried 2 of its lowest paths, and a lower one may exist. Moves between sites, of the spectators too, are taken to be faster than the step.", "known_errors": ["Against 15 barriers of small molecules on Ru, Rh, Ir and NiAl, derived from measurements (three are those of functionals that match molecular beams, one of them RPBE), the mean absolute error was 0.41 eV (46% of the mean size) in rev-vdW-DF2, 0.50 (55%) in r²SCAN+rVV10, 0.35 (39%) in optB88-vdW and 0.16 (18%) in RPBE. On average rev-vdW-DF2 put the 7 from the gas 0.56 eV (77%) too low, the 5 splittings on the surface 0.29 eV (31%) too low and the 3 recombinations 0.28 eV (22%) too high. In rev-vdW-DF2, 29 differences between them of over 0.2 eV (0.87 on average) were 58% off, and 86% had the right sign. So rev-vdW-DF2 missed our pass mark (0.2 eV and 25%, with differences under 50% off and 85% right in sign). RPBE met it. Trends between faces are barely tested. No measured case had a halogen, a precursor or a large ligand, or was on Mo or a silicide.", "In all 26 whole reactions that were checked against tabulated enthalpies (of metal halides, carbonyls and RuO₄), all four methods put the way from the gaseous precursor to the film too far uphill, by a mean 1.6 to 1.9 eV a molecule (47% to 57% of the mean size). Their spread doesn't show this error, and how it's shared among the steps is unknown.", "That check is of clean faces. Among spectators only two values were checked, water's binding among O on Ru and CO's barrier to burning among O on Rh (with 0.44 of a layer, against the measured 0.5), and the mean absolute error was 0.18 eV (20% of the mean size) in rev-vdW-DF2, 0.33 (37%) in r²SCAN+rVV10, 0.18 (21%) in optB88-vdW and 0.27 (30%) in RPBE. These are too few for a pass.", "A lower arrangement may exist. A fragment that is no step's reactant has seldom had such a start.", "Of 161 random states and tops on covered faces, a search twice as long from another seed found one lower by over 0.1 eV for 29 (18%), by 1.12 eV at most, and only a higher one for 25. It found one for 1 of the 2 that had none.", "In 14 random cases with no spin in the narrower cells, VASP's r²SCAN+rVV10 gave the saddles' heights over their two ends within 0.008 eV of this program's on average (1.0% of their mean size), and 0.04 eV at worst."], "outcome": "The top is a saddle that was converged on DFT's forces, with a negative curvature along its mode. DFT relaxations from its two sides gave the structures before and after it. Those could stop at 0.05 eV/Å, so either may be a shelf and no true minimum. It's the highest point of a path of several stages, not all of which DFT followed. The reactants are still whole on both sides of this saddle, so it only changes how they're bound. A further search went on from there towards the products, and its top lies 0.62 eV lower in rev-vdW-DF2.", "top_above_the_reactants_eV": {"covered": {"rev-vdW-DF2": 1.17, "r²SCAN+rVV10": 1.11, "optB88-vdW": 1.2, "RPBE": 1.37, "range": "0.26 eV, 21% of their mean size (0.09 eV without RPBE)"}}, "rates": {"about": "By transition-state theory, at kT/h over the highest in free energy of the top and the two sides, with no tunnelling, diffusion or count of equivalent paths. Where two fragments meet, a constant is per site, and is to be multiplied by both coverages. The adsorbate's atoms vibrate harmonically on a rigid slab, with imaginary modes and those under 50 cm⁻¹ raised to that, which understates the entropy of what is loosely bound. They leave out the layer's own vibrations and the entropy of its arrangements. The products apart have no energy here, so no rise to them is counted.", "°C": [200, 300, 400], "forward": {"rev-vdW-DF2_zero_point_change_to_the_top_eV": -0.11, "rev-vdW-DF2_prefactor_over_the_top_at_300_°C_per_s": "2.2e+13", "log10_rate_constant_per_s": {"rev-vdW-DF2": [1.9, 4.0, 5.5], "r²SCAN+rVV10": [2.6, 4.5, 5.9], "optB88-vdW": [1.6, 3.8, 5.3], "RPBE": [-0.2, 2.3, 4.0], "range": [2.8, 2.2, 1.9], "range_without_RPBE": [1.0, 0.7, 0.6]}}}, "in_rev-vdW-DF2": {"apart": {"Ru(acac)2(CO)2*": "Ru to 2 Ru; O to 1 Ru (×3); C to 1 Ru (×3)", "H*": "H to 3 Ru"}, "along_the_path": {"before": {"eV_against_the_top_on_the_structures_mesh": -0.59, "parting_Ru1–O7_Å": 2.1, "forming_O15–H34_Å": 2.44, "bonded": "Ru to 1 Ru; C to 1 Ru (×3); O to 1 Ru (×4); C to 2 Ru; H to 4 Ru"}, "top": {"eV_against_the_top_on_the_structures_mesh": 0.0, "parting_Ru1–O7_Å": 2.12, "forming_O15–H34_Å": 2.35, "bonded": "Ru to 2 Ru; C to 1 Ru (×3); O to 1 Ru (×4); C to 2 Ru; H to 4 Ru"}, "after": {"eV_against_the_top_on_the_structures_mesh": -1.08, "parting_Ru1–O7_Å": 2.36, "forming_O15–H34_Å": 2.71, "bonded": "Ru to 3 Ru; O to 1 Ru (×3); C to 1 Ru (×3); H to 4 Ru"}}, "at_the_top": {"bonds_to_the_slab_Å": {"Ru1–Ru(s)": [2.76, 3.03], "C6–Ru(s)": [2.32], "O7–Ru(s)": [2.16], "C8–Ru(s)": [2.19], "C10–Ru(s)": [2.36], "O15–Ru(s)": [2.13], "O29–Ru(s)": [2.15], "C32–Ru(s)": [2.02, 2.51], "O33–Ru(s)": [2.27], "H34–Ru(s)": [1.84, 1.89, 1.97, 1.97]}, "own_bonds_Å": {"C2–C6": 1.51, "Ru1–O7": 2.12, "C6–O7": 1.36, "C6–C8": 1.43, "C8–C10": 1.45, "C10–C11": 1.51, "C10–O15": 1.33, "C16–C20": 1.51, "Ru1–O21": 2.11, "C20–O21": 1.28, "C20–C22": 1.41, "C22–C24": 1.4, "C24–C25": 1.49, "Ru1–O29": 2.24, "C24–O29": 1.3, "Ru1–C30": 1.85, "C30–O31": 1.16, "Ru1–C32": 1.99, "C32–O33": 1.23}, "bader_charge_e": -1.22, "bader_charges_e": {"Ru1": 1.08, "C2": 0.01, "C6": 0.52, "O7": -1.08, "C8": -0.11, "C10": 0.59, "C11": 0.03, "O15": -1.03, "C16": 0.02, "C20": 0.76, "O21": -1.08, "C22": -0.04, "C24": 0.69, "C25": 0.01, "O29": -1.11, "C30": 0.94, "O31": -1.1, "C32": 0.6, "O33": -1.1}, "work_function_eV": {"the_layer_alone": 5.58, "with_it": 4.21}, "moment_of_the_cell_μB": 0.31, "wavenumbers_cm-1": "165i 42 56 64 72 79 80 87 94 98 111 140 143 152 159 163 171 176 179 187 194 204 234 244 261 271 287 292 337 357 381 385 394 415 438 457 463 491 507 520 525 542 551 580 618 628 636 650 774 806 847 858 890 922 932 941 973 987 997 997 1002 1008 1013 1108 1180 1181 1187 1249 1263 1306 1328 1337 1345 1346 1347 1378 1398 1405 1415 1420 1423 1424 1426 1433 1485 1516 1519 1975 2863 2919 2920 2924 2955 2958 2968 3003 3011 3047 3048 3052 3058 3112", "to_the_nearest_spectators_Å": ["H14–H(l) 2.40", "H26–H(l) 2.63", "H5–H(l) 2.64"]}}, "notes": ["Ru(acac)2(CO)2* is bound differently on the clean face (Ru to 2 Ru; C to 1 Ru (×3); O to 1 Ru (×3); C to 3 Ru), so the two faces' values are of unlike states.", "Some of the clean face's values are from a cell of another width.", "The clean face's top is no saddle."], "doubts": ["Some of these results are doubtful; see the notes after them."], "notes_on_the_results": {"doubts": ["In rev-vdW-DF2 1 of 5 starts of Ru(acac)2(CO)2* on the clean face didn't stay as they were. The lowest of those became Ru(acac)2(CO)* + CO*, 0.40 eV below the given state, which may be short-lived."]}, "run_times": ["a search for a fragment's layers with the learned potential PET-MAD (140 atoms): 1,670 s on 16 vCPUs (AMD EPYC).", "anneals by molecular dynamics, and relaxations with a learned potential, and not DFT (115 atoms): 128 s on one shared H100.", "relaxations with a learned potential, and not DFT (115 atoms): 2 s on one shared H100.", "rev-vdW-DF2 relaxation of a slab in our DFT code, 4 runs (115 atoms): 93 to 295 s each on 16 vCPUs (AMD EPYC, Intel Xeon).", "rev-vdW-DF2 single point on a slab in our DFT code, with a search for lower electronic states, 4 runs (115 to 149 atoms): 50 to 3,302 s each on 16 vCPUs (AMD EPYC, Intel Xeon).", "a search for a fragment's poses with the learned potential PET-MAD (133 atoms): 3,093 s on 16 vCPUs (AMD EPYC).", "a search for a step's saddles with the learned potential PET-MAD, 3 runs (134 to 149 atoms): 3,495 to 8,830 s each on 16 vCPUs (AMD EPYC, Intel Xeon).", "a search for a fragment's poses among spectators with the learned potential PET-MAD (148 atoms): 1,641 s on 16 vCPUs (AMD EPYC).", "rev-vdW-DF2 search for a saddle and its ends in our DFT code, with the learned potential PET-MAD choosing the steps, 2 runs (149 atoms): 4,082 to 12,212 s each on 16 vCPUs (Intel Xeon).", "r²SCAN+rVV10 single point on a slab in our DFT code, with a search for lower electronic states, 2 runs (115 to 149 atoms): 251 to 4,907 s each on 16 vCPUs (AMD EPYC, Intel Xeon).", "optB88-vdW single point on a slab in our DFT code, with a search for lower electronic states, 2 runs (115 to 149 atoms): 70 to 1,418 s each on 16 vCPUs (AMD EPYC, Intel Xeon).", "RPBE single point on a slab in our DFT code, with a search for lower electronic states, 2 runs (115 to 149 atoms): 74 to 1,320 s each on 16 vCPUs (Intel Xeon).", "rev-vdW-DF2 force constants of an adsorbate by finite differences in our DFT code, 6 runs (149 atoms): 3,300 to 8,897 s each on 16 vCPUs (Intel Xeon)."]}